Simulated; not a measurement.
{"formula": "C8H14O4", "space_group": "P2_1/c", "property": "effective masses", "method": {"name": "r²SCAN+rVV10 without spin–orbit coupling or phonons, as the bare bands' conductivity masses, averaged over each edge's carriers at 300 K", "program": "The DFT code and BoltzTraP2 26.3.1"}, "notes": ["A carrier's mass is the harmonic mean over directions.", "The distance to the next band is the least at one k-point, among the states within 0.1 eV of the edge.", "Values are capped at 50 mₑ. A heavier mass is only rough, and the interpolation's noise can make it far too light.", "Coordinates of k are in the reciprocal axes of the conventional cell.", "The remaining notes are on the crystal's structure and ground state.", "In a crystal of molecules, the gap in r²SCAN+rVV10 was typically 35 to 45% narrower than by G₀W₀ in our tests."], "values": {"electron_mass_mₑ": 6.4, "electron_masses_by_direction_mₑ": {"along b": 3.7, "at 8° from c": 7.8, "at 8° from the normal to the bc plane": 14}, "electron_density_of_states_mass_mₑ": 8.9, "effective_density_of_conduction_states_at_300_K_per_cm3": 6.7e+20, "conduction_bottom_at": "near k = (0.5, 0.39, 0)", "distance_to_the_next_conduction_band_eV": 0.0, "hole_mass_mₑ": 3.6, "hole_masses_by_direction_mₑ": {"along [101]": 1.2, "along b": 44, "at 7° from [10−1]": "over 50"}, "hole_density_of_states_mass_mₑ": 14, "effective_density_of_valence_states_at_300_K_per_cm3": 1.3e+21, "valence_top_at": "near k = (0.5, 0.39, 0)", "distance_to_the_next_valence_band_eV": 0.0}, "structure": {"cell": {"a": 8.53, "b": 5.03, "c": 9.587, "beta": 93.22}, "sites": [["C", "4e", 0.0712, 0.0832, 0.0229], ["C", "4e", 0.1417, 0.0073, 0.1668], ["C", "4e", 0.2804, 0.183, 0.2103], ["C", "4e", 0.3713, 0.0968, 0.3404], ["H", "4e", 0.0386, 0.2058, 0.5219], ["H", "4e", 0.0528, 0.0196, 0.2447], ["H", "4e", 0.1614, 0.0586, 0.947], ["H", "4e", 0.1804, 0.7001, 0.6653], ["H", "4e", 0.2448, 0.1101, 0.7256], ["H", "4e", 0.3648, 0.1896, 0.1285], ["H", "4e", 0.4446, 0.6837, 0.0411], ["O", "4e", 0.3365, 0.5972, 0.9105], ["O", "4e", 0.4927, 0.2493, 0.8729]], "relaxed_in": "r²SCAN+rVV10", "starting_structure": "a measured one from the Crystallography Open Database"}, "ground_state": {"method": "r²SCAN+rVV10", "program": "dft", "energy_above_hull_meV_per_atom": 88, "magnetic_order": "none"}, "notes_on_the_results": {"notes": ["Holes, whose edge lies at a point near k = (0.5, 0.39, 0): 1.25 mₑ along [101], 43.8 along b and 360 at 7° from [10−1], with a harmonic mean of 3.63. Their density-of-states mass, with all bands and valleys, is 14.2 mₑ. Two bands meet at the edge, to within 5 meV.", "The remaining notes are on the crystal's structure and ground state.", "Its volume ends 6% smaller than in the measured structure from which it began. The calculation leaves out thermal and zero-point expansion."], "on_the_method": {"known_error": "We have no test on crystals of molecules or on bands as narrow as its electrons' and holes', whose masses depend strongly on the functional, and whose real carriers often hop as small polarons."}}, "run_times": {"this_property": ["r²SCAN+rVV10 single point with band energies, 6 runs (52 atoms, 24 k-points): from 6 s (bands at 1 k-point) to 35 s (bands at 320 k-points) on 16 vCPUs, summing to 2.4 min.", "BoltzTraP2, band interpolation and Boltzmann transport (52 atoms, 8 bands, 552 irreducible k-points): 6 s on 4 vCPUs (AMD EPYC).", "Together these used 39 vCPU-minutes."]}}